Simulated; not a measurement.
{"material": "amorphous Al₆₅Ti₁₉Sr₁₆ oxide", "nominal_atomic_percent": {"Al": 25.84, "O": 60.24, "Sr": 6.36, "Ti": 7.55}, "how_its_cells_were_made": "The learned potential PET-MAD-S 1.6 cooled 6 melts of about 101 atoms (starting temperature 3100 to 3500 K) at 68 to 76 K/ps, with its pressure corrected to DFT's, to 45% of their starting temperature, and then to 300 K in a few ps. VASP, in r²SCAN+rVV10 without spin, then relaxed each glass's atoms and volume at 0 K. Springs kept the hot anions from pairing. So fast a quench leaves more disorder than a real glass has, and the composition may really crystallise or unmix.", "cell": "Number 1 of 6. One cell's values scatter about the glass's.", "atoms_in_the_cell": {"Al": 26, "O": 61, "Sr": 6, "Ti": 8}, "structure": {"method": "A learned potential's quench, last relaxed in r²SCAN+rVV10 by our DFT code.", "cubic_cell_side_angstrom": 10.794, "positions_angstrom": {"Al": [[6.27, 10.1, 3.14], [6.04, 6.95, 0.47], [7.78, 5.38, 2.25], [0.33, 0.04, 2.39], [9.05, 4.18, 5.07], [3.21, 7.9, 1.34], [3.74, 6.25, 5.67], [10.13, 9.64, 10.6], [3.09, 2.88, 1.61], [1.54, 5.33, 0.24], [5.61, 4.12, 0.51], [8.79, 8.89, 2.61], [7.14, 9.75, 10.65], [2.15, 3.32, 8.63], [6.62, 10.5, 7.46], [10.57, 1.41, 4.89], [7.68, 1.34, 5.28], [9.85, 6.86, 0.89], [3.17, 0.19, 2.2], [5.19, 7.11, 3.42], [1.38, 4.0, 5.61], [2.91, 1.56, 4.78], [1.88, 0.43, 10.31], [4.19, 9.47, 10.32], [0.5, 2.56, 0.31], [4.41, 9.54, 4.97]], "O": [[1.24, 2.09, 9.56], [9.8, 7.94, 10.27], [5.68, 4.18, 7.57], [3.77, 2.88, 5.65], [0.3, 8.18, 5.75], [2.69, 6.77, 0.11], [7.04, 0.76, 3.76], [1.29, 2.31, 4.97], [4.83, 8.19, 0.68], [3.26, 1.37, 0.61], [0.57, 10.25, 9.53], [5.53, 9.54, 6.5], [3.47, 7.37, 2.96], [8.09, 4.56, 3.73], [10.05, 1.05, 3.27], [1.57, 3.69, 1.13], [10.68, 4.78, 5.05], [4.25, 8.25, 8.94], [5.74, 5.55, 10.31], [4.26, 4.11, 1.61], [4.18, 6.24, 7.4], [1.78, 7.18, 8.28], [0.74, 0.93, 0.93], [0.61, 6.31, 1.42], [8.03, 0.18, 6.57], [5.56, 10.6, 10.6], [5.63, 2.59, 10.44], [8.62, 5.97, 8.95], [0.11, 4.88, 9.91], [6.99, 9.42, 8.76], [7.31, 7.96, 10.64], [9.59, 2.76, 0.13], [8.74, 5.46, 0.73], [6.72, 6.96, 7.75], [6.39, 2.37, 5.77], [3.35, 0.06, 5.55], [8.93, 9.27, 4.3], [4.55, 10.4, 3.13], [8.97, 7.17, 2.42], [3.66, 2.43, 8.42], [9.19, 8.44, 7.53], [2.35, 5.39, 5.2], [5.11, 5.9, 4.67], [2.63, 4.73, 9.58], [1.79, 10.51, 3.19], [6.3, 6.46, 2.17], [8.67, 10.65, 10.41], [5.77, 1.11, 8.07], [5.85, 8.63, 4.07], [3.28, 10.67, 9.31], [10.71, 0.12, 6.13], [9.15, 2.39, 5.38], [6.95, 3.86, 1.61], [1.18, 3.84, 7.32], [3.73, 8.06, 5.8], [8.33, 5.0, 6.44], [10.21, 9.49, 1.65], [8.23, 3.52, 8.73], [7.38, 9.73, 1.82], [3.27, 1.92, 3.07], [2.83, 9.62, 0.85]], "Sr": [[9.59, 1.3, 8.42], [1.98, 9.55, 7.29], [0.91, 6.78, 3.79], [5.52, 3.68, 3.8], [10.63, 6.12, 7.38], [8.1, 1.67, 1.67]], "Ti": [[3.15, 6.48, 9.02], [8.14, 7.79, 8.86], [9.19, 4.4, 10.09], [5.03, 2.64, 6.97], [5.17, 7.89, 7.4], [7.31, 4.95, 7.86], [4.7, 1.35, 9.64], [9.74, 9.31, 5.91]]}}, "density": {"method": "The volume that VASP's r²SCAN+rVV10 gave after the learned potential's quench.", "known_error": "It was 4% from the measured density (root mean square) in 45 oxide glasses and dense films.", "g_per_cm3": 3.42}, "thermal_conductivity": {"method": "Calculated by the harmonic theory of Allen and Feldman, in r²SCAN+rVV10 without spin, by our plane-wave PAW DFT code. That relaxed the cell's atoms again at its volume, to 0.003 eV/Å, and found its force constants by perturbation theory, at 500 eV and Γ. They were interpolated to 4×4×4 wavevectors, with the long-ranged forces of the Born charges. A mode's diffusivity sums its couplings to the others by the heat flux, and we gave that sum's delta function a Gaussian's standard deviation of 1.3 meV, which is four spacings of the lower half of the modes. The modes have Bose–Einstein statistics, and the structure is frozen at every temperature. Anharmonicity, the long free paths of sound waves, any electrons' heat and a film's interfaces are left out.", "known_error": "It usually reads low, and it failed its check on films. For about 55 bulk oxide glasses at room temperature, it gave a median 0.8 of the measured value, and 0.65 to 1.1 for eight in ten. About a quarter of those were measured as diffusivities, which we multiplied by our own heat capacities. For 19 oxide and nitride films the median was 0.8 too, but that range was 0.5 to 1.6, and it predicted the changes between one laboratory's films no better than assuming none. In–Zn and In–Ga–Zn oxides read 0.45 to 0.75, and no oxide of Hf or Zr could be checked. Other temperatures are nearly unchecked, and the cold values can be much lower still, as Si₃N₄'s was at 100 K.", "at_300_k_w_per_m_k": 1.07, "along_x_y_and_z_at_300_k_w_per_m_k": [1.08, 1.09, 1.05], "by_temperature_w_per_m_k": {"100 K": 0.479, "150 K": 0.704, "200 K": 0.868, "250 K": 0.988, "300 K": 1.07, "400 K": 1.19, "500 K": 1.25, "600 K": 1.29}}, "dielectric_response": {"method": "Perturbation theory in r²SCAN+rVV10 by our DFT code, on a shifted 2×2×2 mesh, with the ions' part from the harmonic modes at Γ. One soft mode can dominate that part in a cell.", "known_error": "These weren't themselves checked against measurements. In 356 oxide cells both constants were a median 2% above those of a method in VASP, whose static constant erred by about 25% against measured oxides. That one was 1.6 to 1.8 times too high for five of nine films with much La or Zr, and only 0.4 to 0.6 of the four highest measured constants, those of Nb₂O₅, SrTa₂O₆, LaLuO₃ and a bismuth borate.", "electronic_dielectric_constant": 3.18, "static_dielectric_constant": 13.1, "mean_born_charges_e": {"Al": 2.77, "O": -1.98, "Sr": 2.52, "Ti": 4.19}}, "run_times": ["r²SCAN+rVV10 relaxation, perturbation theory with a field and Allen–Feldman sums in our DFT code (101 atoms): 389 s on 16 vCPUs (AMD EPYC)."]}